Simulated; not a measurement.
{"formula": "Li3La2PaSe6", "space_group": "C2/m", "property": "band gap", "method": {"name": "HSE06, without phonons or spin–orbit coupling", "program": "dft", "known_error": "In our tests HSE06 left no gap in two magnets that are measured to have one of about 1 eV or more."}, "notes": ["The calculation keeps the crystal's symmetry, so it could miss a gap that needs orbitals or charges to order, or atoms to pair.", "The remaining notes are on the crystal's structure and ground state.", "Few compounds of Pa have been made, so a missing competing phase is likelier than usual.", "A partly filled 5f shell has several states in r²SCAN, and a calculation can end in one that is up to 0.1 eV per atom above the lowest, with another gap and another ranking of the magnetic orders.", "r²SCAN puts the filled 5f levels of protactinium too high and the empty ones too low, which can close a gap.", "r²SCAN+rVV10 can give a metal moments that are too large, or that the real one lacks, and can choose the wrong order."], "caution": "The crystal's structure or ground state is in some doubt; see the notes after the results.", "values": {"band_gap_eV": 0.0}, "structure": {"cell": {"a": 7.279, "b": 12.622, "c": 6.91, "beta": 110.48}, "sites": [["Li", "2a", 0, 0, 0], ["Li", "4g", 0, 0.3395, 0], ["La", "4h", 0, 0.1674, 0.5], ["Pa", "2d", 0, 0.5, 0.5], ["Se", "4i", 0.2648, 0, 0.7605], ["Se", "8j", 0.249, 0.3397, 0.7659]], "relaxed_in": "r²SCAN+rVV10", "starting_structure": "a calculated one from the Alexandria database"}, "ground_state": {"method": "r²SCAN+rVV10", "program": "dft", "energy_above_hull_meV_per_atom": 66, "band_gap_eV": 0.0, "band_gap_with_spin_orbit_eV": 0.0, "magnetic_order": "antiferromagnetic"}, "notes_on_the_results": {"notes": ["The remaining notes are on the crystal's structure and ground state.", "The ground state's moments on protactinium are the spins alone, without the orbital moments that spin–orbit coupling brings. The real moments on protactinium, and their order, may be quite different, or they may vanish."]}, "run_times": {"this_property": ["HSE06 single point with band energies, 2 runs (24 atoms, 24 k-points, bands at 10 k-points, spin-polarised): 29 to 48 min each on 32 vCPUs.", "PBEsol+U single point, 3 runs (24 atoms, 4 k-points, spin-polarised): 29 s to 12 min each on 4 vCPUs (Intel Xeon), summing to 13 min.", "PBEsol+U search for the lowest filling of the orbitals (24 atoms, 4 k-points, spin-polarised, light settings): 7.2 min on 4 vCPUs (Intel Xeon).", "Together these used 43 vCPU-hours."]}}